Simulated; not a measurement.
{"formula": "MgIn2VO6", "space_group": "P1", "property": "electric field gradients and quadrupole couplings", "method": {"name": "r²SCAN+U (U = 1 eV on V)", "program": "dft", "known_error": "In our tests on 74 crystals, none a known magnet or with a U, 83 quadrupole couplings lay typically 10% from the measured ones, but small ones can be far off, and in four salts with nearly degenerate d orbitals Fe's Mössbauer splittings were mostly 1.6 to 3 times too large."}, "notes": ["The gradients are for atoms at rest. Vzz is the tensor's principal value of largest size. A coupling is the size of eQVzz/h, for the isotope's tabulated quadrupole moment Q (Stone, IAEA, INDC(NDS)-0833, 2021). A site's number counts its element's sites in the structure's order.", "Spin–orbit coupling is left out, which can move the gradients at and beside In. In our tests it moved some heavy elements' by next to nothing, and Bi's in Bi₂Se₃ by over half.", "The gradients are those of the magnetic state, whose order, uneven filling of the orbitals or slight distortion can give a site a gradient or an asymmetry that the structure's symmetry forbids. Where it makes a site's atoms differ, the largest is given. An NQR line leaves out the hyperfine field of that order, which would split it.", "The remaining notes are on the crystal's structure and ground state.", "r²SCAN+U can choose the wrong magnetic order, or give one to a crystal that really has none.", "A U can give moments to a compound with one d electron that really has none, as it does the metal SrVO₃, and VO₂, whose ions really pair."], "caution": "Some of these results are doubtful; see the notes after them.", "values": {"sites": {"Mg": {"Vzz_1e21_V_per_m2": 0.82, "asymmetry": 0.54, "isotope": "25Mg", "quadrupole_coupling_size_MHz": 3.95, "highest_NQR_line_MHz": 1.13}, "In1": {"Vzz_1e21_V_per_m2": 6.01, "asymmetry": 0.77, "Vzz_axis": "towards a neighbouring O", "isotope": "115In", "quadrupole_coupling_size_MHz": 112, "highest_NQR_line_MHz": 17.8}, "In2": {"Vzz_1e21_V_per_m2": 10.6, "asymmetry": 0.15, "Vzz_axis": "at 59° to its shortest bond (to O)", "isotope": "115In", "quadrupole_coupling_size_MHz": 198, "highest_NQR_line_MHz": 33.0}, "V": {"Vzz_1e21_V_per_m2": 6.78, "asymmetry": 0.11, "isotope": "51V", "quadrupole_coupling_size_MHz": 8.52, "highest_NQR_line_MHz": 1.82}, "O1": {"Vzz_1e21_V_per_m2": -3.98, "asymmetry": 0.75, "isotope": "17O", "quadrupole_coupling_size_MHz": 2.46, "highest_NQR_line_MHz": 0.679}, "O2": {"Vzz_1e21_V_per_m2": 3.37, "asymmetry": 0.2, "isotope": "17O", "quadrupole_coupling_size_MHz": 2.08, "highest_NQR_line_MHz": 0.621}, "O3": {"Vzz_1e21_V_per_m2": -3.3, "asymmetry": 0.57, "isotope": "17O", "quadrupole_coupling_size_MHz": 2.04, "highest_NQR_line_MHz": 0.58}, "O4": {"Vzz_1e21_V_per_m2": 4.63, "asymmetry": 0.98, "isotope": "17O", "quadrupole_coupling_size_MHz": 2.87, "highest_NQR_line_MHz": 0.762}, "O5": {"Vzz_1e21_V_per_m2": 3.19, "asymmetry": 0.99, "isotope": "17O", "quadrupole_coupling_size_MHz": 1.98, "highest_NQR_line_MHz": 0.524}, "O6": {"Vzz_1e21_V_per_m2": 3.64, "asymmetry": 0.8, "isotope": "17O", "quadrupole_coupling_size_MHz": 2.25, "highest_NQR_line_MHz": 0.615}}}, "structure": {"cell": {"a": 5.227, "b": 5.296, "c": 5.541, "alpha": 61.62, "beta": 89.63, "gamma": 60.68}, "sites": [["Mg", "1a", 0, 0, 0], ["In", "1a", 0.2897, 0.4306, 0.8494], ["In", "1a", 0.78, 0.4452, 0.3431], ["V", "1a", 0.4955, 0.0069, 0.4854], ["O", "1a", 0.1293, 0.5046, 0.1973], ["O", "1a", 0.2446, 0.9206, 0.6848], ["O", "1a", 0.3777, 0.9257, 0.1981], ["O", "1a", 0.6217, 0.1654, 0.6892], ["O", "1a", 0.7024, 0.1791, 0.2002], ["O", "1a", 0.8607, 0.5446, 0.6773]], "relaxed_in": "r²SCAN+U (U = 1 eV on V)", "starting_structure": "a calculated one from the Alexandria database"}, "ground_state": {"method": "r²SCAN+U", "program": "dft", "energy_above_hull_meV_per_atom": 65, "magnetic_order": "ferromagnetic", "kind_of_order_is_decided_in_this_method": false}, "notes_on_the_results": {"notes": ["By Löwdin's projections, In1's p orbital along the axis of Vzz holds 0.39 electrons, and the two across it 0.41 each on average; In2's p orbital along the axis of Vzz holds 0.39 electrons, and the two across it 0.42 each on average. These counts move charge from anions to cations, so they compare only between sites with like neighbours, and to about 0.03 electron. In our tests an imbalance of under 0.2 electron followed the gradient poorly.", "Where the asymmetry is near 1, Vzz's sign and axis say little.", "The remaining notes are on the crystal's structure and ground state.", "The magnetic order is undecided, since the lowest states are too close to rank with confidence.", "The gap depends on the order: in r²SCAN+U and on the same k-points, another state, with opposed spins and no net moment, has a gap that is 0.15 eV wider.", "The electrons with a U may settle in several states, and this is the lowest that a search found in this cell."]}, "run_times": {"this_property": ["r²SCAN+U single point with electric field gradients (10 atoms, 384 k-points, spin-polarised): 34 s on 16 vCPUs (AMD EPYC).", "r²SCAN+U single point (10 atoms, 384 k-points, spin-polarised): 42 s on 16 vCPUs (AMD EPYC).", "Together these used 20 vCPU-minutes."]}}